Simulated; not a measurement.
{"property": "migration barrier, by several methods", "host": "SiC", "host_structure": "3C", "defect": "interstitial Cr", "charge": 1, "unpaired_electrons": 5, "definition": "The highest point of the lowest path that was found on which the guest can travel without end in at least one direction, counted from the defect's lowest form (a form is a relaxed local minimum), at a fixed charge and spin. As for diffusion in equilibrium, the path needn't pass through that form, though a guest that starts there has to get out of it first. The guest may take a host atom's site while that atom stays beside it (within 3.3 Å for the lowest form, unless the path has a lower one, and about 4.7 Å on the way, or 0.3 Å more in the larger cell). It leaves out the energy to form the defect, and any trapping at others. That path is r²SCAN's, for travel in all three dimensions. A rough first look in r²SCAN tried the charges +3, +2, +1 and 0. This one was taken as the lowest of those over part of the gap. It needn't be the stable one at a given Fermi level.", "in_every_method": "The structures are r²SCAN's, in fixed supercells on the host's r²SCAN lattice, and the other methods' values are at those. A method shares the doubts of those that it builds on. There is no zero-point, thermal or spin–orbit term, and the two functionals have no added dispersion term. The number of unpaired electrons is held. A charged cell has a uniform background, and no correction, which would nearly cancel in a barrier.", "check_against_measurements": "Only the two functionals were set against measurements of anything like this defect. The search can miss a lower form or path, which no later method would mend, and a measured barrier can include trapping or be along a harder direction.", "methods": [{"method": "r²SCAN", "program": "dft", "how": "Plane-wave PAW DFT, on the host's r²SCAN lattice, with the supercell fixed and all atoms free. Forms were relaxed from many starts and joined by climbing-image elastic bands, in r²SCAN at 420 eV, in 128 sites with one mean-value k-point. The search then went on from its low forms and hops in 250 sites with one mean-value k-point. In all it took 210 relaxations and 133 bands in r²SCAN. r²SCAN's barrier is from single points on the deciding structures, at 520 eV with 2×2×2 k-points. Those runs were made earlier, and aren't among the times below.", "known_error": "It missed 10 loosely measured barriers of interstitials, most in nitrides, by 0.43 eV on average (at worst 1.15 too low).", "barrier_eV": 3.04}, {"method": "HSE06", "program": "dft", "how": "r²SCAN's value, plus the change from r²SCAN to HSE06 in self-consistent single points, in 128 sites at 520 eV with one mean-value k-point.", "known_error": "With its own structures it did about as well as r²SCAN on those.", "barrier_eV": 2.9}, {"method": "RPA+ on r²SCAN's orbitals", "program": "dft", "how": "r²SCAN's value, plus the change from r²SCAN to exact exchange with random-phase correlation and a local short-range correction, evaluated once on r²SCAN's orbitals. That is for the whole cell of 128 sites at 500 eV, without the cores' correlation, at the one k-point (½, ½, 0).", "known_error": "It wasn't checked on this sort of defect, and was no nearer than r²SCAN to other guests' measured barriers. Another k-point moved its change by up to 0.24 eV in a test with a small gap, and by 0.03 or less in four others.", "barrier_eV": 3.09, "each_run_with_its_scf": ["31.7 minutes on 32 vCPUs, with 31 GiB", "30.6 minutes on 32 vCPUs, with 31 GiB"]}, {"method": "RPA+ on HSE06's orbitals", "program": "dft", "how": "HSE06's value, plus the change from HSE06 to exact exchange with random-phase correlation and a local short-range correction, evaluated once on HSE06's orbitals. That is for the whole cell of 128 sites at 500 eV, without the cores' correlation, at the one k-point (½, ½, 0).", "known_error": "It wasn't checked on this sort of defect, and was no nearer than r²SCAN to other guests' measured barriers. Other k-points moved its change by up to 0.05 eV in five hops in Si and Ge.", "barrier_eV": 3.02, "each_run_with_its_scf": ["44.4 minutes on 60 vCPUs, with 50 GiB", "38.1 minutes on 60 vCPUs, with 50 GiB"]}, {"method": "CCSD(T) embedded in RPA+", "program": "dft", "how": "The value in RPA+ on HSE06's orbitals, plus the change when coupled cluster with singles, doubles and perturbative triples replaces it for 45 electrons on and around 1 Cr, 4 C and 3 Si, in the same cell and at the same k-point. It keeps about 8 to 11 virtual natural orbitals for each occupied one, with an MP2 correction for more. The rest of the crystal stays in RPA+.", "known_error": "It wasn't checked on this sort of defect, and was no nearer than r²SCAN to other guests' measured barriers. A larger region or more virtual orbitals moved it by up to 0.03 eV in five simple closed-shell hops.", "doubts": ["Some of these results are doubtful; see the notes after them."], "barrier_eV": 3.19, "each_run_with_its_scf_and_rpa": ["102.0 minutes on 60 vCPUs, with 53 GiB", "101.5 minutes on 60 vCPUs, with 53 GiB"], "notes_on_the_results": {"doubts": ["The region's orbitals weren't clearly set apart from the rest in both structures, so the two regions may not be alike."]}}], "warnings_in_those_runs": {"correlation_precision": "With these settings, the correlated method runs partly below double precision."}, "structures": {"about": "r²SCAN's places in the smaller cell, in Å, of the atoms near the change, at the minimum and then at the saddle, where like atoms are paired by nearness. The saddle needn't lie beside the minimum, so the arrows needn't show a single hop, and an atom's periodic image may be nearer to the guest than the place that is shown. A star marks CCSD(T)'s region.", "unit_cell_ang": [[4.356, 0.0, 0.0], [0.0, 4.356, 0.0], [0.0, 0.0, 4.356]], "supercell_ang": [[0.0, 8.713, 8.713], [8.713, 0.0, 8.713], [8.713, 8.713, 0.0]], "atoms": ["Cr* 0.00 0.00 0.00 → -0.73 -0.73 0.74", "C* 1.14 -1.14 1.14 → 1.20 -1.12 1.13", "C* -1.14 1.14 1.14 → -1.12 1.20 1.13", "C* -1.14 -1.14 -1.15 → -1.13 -1.13 -1.19", "C* 1.14 1.14 -1.14 → 1.07 1.07 -1.07", "Si* 0.00 0.00 2.32 → 0.11 0.11 2.47", "Si* 0.00 -2.32 -0.01 → 0.10 -2.47 -0.11", "Si* -2.32 0.00 -0.01 → -2.47 0.10 -0.11", "Si 2.32 0.00 0.00 → 2.20 0.00 0.00", "Si 0.00 2.33 -0.01 → 0.00 2.20 0.00", "Si 0.00 0.00 -2.33 → 0.00 0.00 -2.20", "Si -2.18 -2.18 2.18 → -2.18 -2.18 2.18", "C -1.10 -1.10 3.29 → -1.08 -1.08 3.32", "C -1.11 -3.30 1.10 → -1.08 -3.32 1.08", "C -3.30 -1.10 1.10 → -3.32 -1.08 1.08"]}, "run_times": ["r²SCAN single point, in the DFT code, 2 runs (129 atoms): 15 to 19 s each on 16 vCPUs (AMD EPYC).", "HSE06 single point, in the DFT code, 2 runs (129 atoms): 102 to 105 s each on 16 vCPUs (AMD EPYC).", "RPA+ single point on r²SCAN's orbitals, in the DFT code, 2 runs (129 atoms): 1,837 to 1,903 s each on 32 vCPUs (AMD EPYC).", "RPA+ single point on HSE06's orbitals, in the DFT code, with no result, 2 runs (129 atoms): 923 to 1,065 s each on 32 vCPUs (AMD EPYC).", "RPA+ single point on HSE06's orbitals, in the DFT code, 2 runs (129 atoms): 2,286 to 2,666 s each on 60 vCPUs (Intel Xeon).", "CCSD(T) within RPA+ single point on HSE06's orbitals, in the DFT code, with no result, 2 runs (129 atoms): 854 to 1,112 s each on 32 vCPUs (AMD EPYC).", "CCSD(T) within RPA+ single point on HSE06's orbitals, in the DFT code, 2 runs (129 atoms): 6,094 to 6,121 s each on 60 vCPUs (Intel Xeon)."]}